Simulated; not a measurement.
{"material": "amorphous SiO₂/largely crystalline HfO₂ with an oxide layer of 75% Mo and 25% Dy", "family": "dipole layers between amorphous silica and largely crystalline hafnia", "design": {"dopant": "Mo", "codopant": "Dy", "share": 25}, "added_cations_1e14_per_cm2": {"Dy": 1.81, "Mo": 5.44}, "method": "Learned potentials made this structure. NEP89 quenched the two films, and PET-MAD relaxed them, and then, with every mass set to 25 u, melted the middle of the stack at 5000 K, held it at 3200 K for 4.5 ps, cooled it to 1400 K in 9 ps and then to 100 K, and relaxed it. r²SCAN in our DFT code at 500 eV (PAW, Γ point, dipole correction) then relaxed it for up to 12 steps, towards 0.12 eV/Å. Atoms tagged 0 stayed where the potentials put them, and those tagged 2 moved as one body. The undoped stacks' and crystalline oxides' values were calculated beforehand in our DFT code, with the same PAW files. A threshold shift is the vacuum step of a blank, which is the same stack with a layer of HfO₂, less this stack's. The learned potential is poor for open 4f shells, so it melted Y in place of Dy, and only the DFT relaxation tells the two apart. There Dy is trivalent, with its 4f electrons held in the core, so their levels are left out of the gap.", "check_against_measurements": "This method missed its check: for six elements, differences between mean shifts were 0.32 V off, where 0.25 was allowed and predicting no change gives 0.44. That supports a large change's direction, and not its size. The other quantities are unchecked. Measured with Dy alone, in other stacks: about −0.25 V from a 1 nm cap, of which an unknown share reached the interface (Van Elshocht et al., Journal of Vacuum Science and Technology B 27, 209, 2009). No measured shift was compared for Mo.", "limits": "There is no silicon channel, gate metal or fixed charge, and the layer was put at the interface by hand. The potentials have no explicit long-range electrostatics. PET-MAD's energies favour large dipoles more than r²SCAN's do, so it probably exaggerates differences between layers. The slab's free faces can set its gap. The melt's height is fixed by an assumed volume for each oxide, which the added thickness mostly repeats.", "note": "This is one small glass. Its step scatters from glass to glass by 0.6 to 1.2 V, depending on the layer, so only the mean of many is a prediction. A state's shares are as our DFT code divides it among the atoms, and another division would give other shares.", "caution": "Some of these results are doubtful; see the notes after them.", "zero_of_the_shifts": "The blank only adds HfO₂ to HfO₂, which should shift nothing, yet its vacuum step lies 0.26 ± 0.05 V from that of the stack with no layer, for an unknown cause. So the zero of these shifts is unsure by about that much, and those from the blank were mostly more negative than the measured ones. This layer's mean shift is negative from the blank and positive from the stack with no layer, so the calculation doesn't show which way it moves a threshold.", "threshold_shift_of_all_cells_V": {"mean": -0.153, "standard_error": 0.077, "cells": 123, "mean_from_the_stack_with_no_layer": 0.105}, "r2SCAN": {"vacuum_step_hafnia_less_silica_eV": -1.37, "slab_gap_eV": 2.585, "highest_filled_state_shares": {"Si": 0.0, "O": 0.95, "Hf": 0.05, "Mo": 0.0, "Dy": 0.0}, "lowest_empty_state_shares": {"Si": 0.0, "O": 0.39, "Hf": 0.02, "Mo": 0.59, "Dy": 0.0}, "threshold_shift_V": 0.518, "largest_force_left_eV_per_angstrom": 0.094, "dopants": {"Dy": {"effective_coordination_number": 4.78, "oxygen_bond_angstrom": 2.216, "share_of_its_oxygens_on_Si": 0.2, "share_of_its_oxygens_on_Hf": 0.0}, "Mo": {"effective_coordination_number": 3.98, "oxygen_bond_angstrom": 1.785, "share_of_its_oxygens_on_Si": 0.0, "share_of_its_oxygens_on_Hf": 0.36}}, "Si_O_Si_bridges": 47, "oxygens_on_one_Si": 2, "O_O_bonds": 0}, "structure_from_the_learned_potentials": {"cell_angstrom": [10.5, 10.5, 31.0], "elements": "Si O Si O O O O O O Si O O O O Si Si O Si O Si O O O O Si O Si Si O O Si O O Si Si Si O O O Si O Si O O O Si Si Si Si O O O O O O O O O O O Si Si O O Si O O Si O O O O O O O Hf Hf O O Hf O O O Hf O O Hf O Hf O O Hf O Hf O O Hf Hf O O Hf O O Hf O O O O Hf Hf Hf O O O O O Hf O Hf O O O O O O O O Hf Hf O O O Hf Hf Hf O O O O O O Hf Hf O O O O Mo O O O Dy O O O Mo Mo O O O O O O Dy O O Mo Mo O O O Mo O", "tags": "00010100001101010001111001111001111101100101001000011001000111011110001111212111112121212121211111221211212122221112212222211211122122121222122211111111111111111111111111111", "positions_angstrom": [[9.522, 5.212, 6.691], [1.116, 10.161, 7.901], [8.882, 2.516, 6.684], [1.168, 10.094, 11.937], [2.77, 6.05, 5.858], [8.091, 3.038, 12.704], [8.828, 3.955, 5.907], [6.67, 3.954, 9.257], [2.35, 8.626, 5.976], [1.227, 9.735, 6.312], [10.226, 7.893, 12.614], [0.163, 3.397, 12.046], [7.623, 1.512, 6.417], [2.54, 8.053, 12.705], [9.323, 7.994, 6.63], [3.323, 4.437, 9.434], [2.025, 3.406, 5.596], [4.542, 7.228, 9.141], [2.175, 1.933, 7.647], [2.488, 0.457, 11.505], [8.468, 1.167, 10.798], [0.731, 1.885, 9.762], [2.304, 2.028, 11.824], [5.944, 7.46, 8.323], [6.15, 8.318, 6.943], [3.719, 10.4, 12.362], [8.994, 6.96, 12.017], [10.162, 7.951, 9.703], [2.727, 0.299, 9.876], [8.635, 5.38, 8.058], [1.447, 2.0, 6.189], [6.902, 9.612, 10.709], [6.092, 2.222, 11.148], [6.178, 8.388, 11.517], [9.201, 4.061, 12.035], [1.254, 2.906, 10.957], [1.71, 0.561, 5.468], [4.205, 3.117, 9.691], [5.332, 8.51, 12.888], [3.375, 7.465, 6.427], [9.518, 6.581, 5.848], [7.421, 1.707, 11.903], [7.717, 8.217, 6.523], [4.185, 5.759, 9.764], [3.365, 7.484, 8.052], [2.111, 4.739, 6.572], [1.138, 8.462, 11.965], [8.258, 4.146, 9.034], [6.875, 0.624, 7.583], [3.033, 4.495, 7.868], [9.944, 7.774, 8.137], [7.073, 0.768, 13.118], [9.077, 5.503, 12.744], [5.924, 9.937, 7.035], [8.842, 2.826, 8.282], [9.539, 9.363, 10.196], [4.935, 7.755, 5.971], [0.576, 4.932, 7.07], [10.242, 9.147, 5.942], [1.142, 7.937, 10.39], [8.231, 10.256, 10.036], [5.74, 2.696, 9.652], [5.98, 1.523, 8.575], [9.327, 6.783, 10.436], [3.816, 9.007, 13.205], [8.886, 4.211, 10.478], [7.446, 7.468, 12.023], [1.67, 0.915, 8.799], [10.326, 1.927, 6.312], [8.086, 10.448, 8.428], [1.97, 4.224, 10.309], [9.169, 1.724, 15.508], [4.884, 3.566, 21.734], [7.233, 0.059, 15.97], [1.394, 4.578, 25.527], [1.525, 10.246, 20.176], [8.4, 6.023, 23.997], [3.149, 1.076, 19.922], [8.594, 8.77, 21.157], [10.216, 7.523, 21.342], [1.993, 7.886, 17.106], [3.252, 3.862, 19.878], [6.643, 2.187, 23.521], [10.103, 2.171, 21.442], [1.388, 2.135, 25.464], [6.49, 9.141, 19.84], [3.143, 3.43, 25.103], [1.472, 6.25, 21.814], [6.644, 3.437, 25.107], [1.28, 5.004, 17.974], [4.898, 9.829, 25.524], [3.12, 2.458, 21.368], [10.141, 7.43, 23.506], [3.184, 7.714, 21.414], [8.249, 0.983, 21.8], [6.058, 7.703, 17.432], [8.154, 10.385, 19.894], [4.844, 10.29, 20.262], [6.648, 10.157, 23.71], [8.4, 9.835, 25.521], [6.626, 2.447, 21.381], [3.148, 4.901, 23.712], [8.673, 1.049, 18.121], [6.692, 7.771, 21.398], [10.144, 10.156, 23.7], [3.238, 9.064, 19.835], [3.142, 2.18, 23.516], [0.369, 8.444, 19.444], [4.898, 0.772, 24.001], [10.148, 8.684, 25.09], [1.395, 0.769, 23.989], [10.136, 2.184, 23.51], [5.02, 5.074, 18.102], [3.953, 5.869, 15.743], [8.4, 6.298, 21.848], [8.396, 2.142, 25.473], [4.898, 6.02, 24.0], [3.236, 6.381, 19.882], [3.149, 8.682, 25.094], [6.658, 7.435, 23.515], [3.151, 7.429, 23.511], [3.15, 10.153, 23.703], [4.892, 4.581, 25.532], [6.571, 3.856, 19.898], [1.378, 8.811, 21.657], [1.397, 7.387, 25.459], [4.875, 1.057, 21.863], [4.918, 5.04, 20.281], [8.224, 5.064, 20.091], [8.407, 7.391, 25.472], [6.647, 4.908, 23.718], [4.906, 8.862, 21.739], [8.395, 0.776, 23.995], [1.397, 6.015, 23.993], [1.63, 5.123, 20.017], [4.89, 2.138, 25.477], [8.552, 3.494, 21.386], [4.903, 7.388, 25.47], [8.397, 4.586, 25.528], [10.146, 4.902, 23.707], [4.881, 6.325, 21.892], [6.653, 8.685, 25.1], [10.143, 3.431, 25.099], [1.398, 9.829, 25.514], [8.077, 5.77, 17.948], [3.583, 2.925, 16.807], [9.84, 4.405, 15.975], [7.802, 7.49, 17.264], [2.118, 0.878, 15.43], [6.068, 3.934, 15.722], [10.153, 5.971, 19.97], [4.091, 8.135, 16.565], [8.558, 9.02, 18.068], [1.134, 3.47, 21.126], [1.459, 1.056, 21.882], [10.024, 5.055, 17.514], [3.63, 1.12, 16.126], [9.398, 3.844, 18.707], [4.133, 10.338, 17.29], [6.602, 6.381, 20.004], [4.864, 1.437, 14.92], [7.995, 7.509, 15.598], [6.497, 1.12, 19.848], [7.024, 2.034, 14.756], [10.167, 9.541, 16.119], [4.93, 8.013, 10.504], [8.866, 0.342, 16.527], [0.534, 8.684, 17.603], [3.759, 9.153, 14.798], [10.146, 0.648, 20.125], [10.041, 7.016, 17.255], [4.611, 4.458, 16.548], [1.207, 10.298, 18.056]]}, "structure_after_r2SCAN": {"cell_angstrom": [10.5, 10.5, 31.0], "elements": "Si O Si O O O O O O Si O O O O Si Si O Si O Si O O O O Si O Si Si O O Si O O Si Si Si O O O Si O Si O O O Si Si Si Si O O O O O O O O O O O Si Si O O Si O O Si O O O O O O O Hf Hf O O Hf O O O Hf O O Hf O Hf O O Hf O Hf O O Hf Hf O O Hf O O Hf O O O O Hf Hf Hf O O O O O Hf O Hf O O O O O O O O Hf Hf O O O Hf Hf Hf O O O O O O Hf Hf O O O O Mo O O O Dy O O O Mo Mo O O O O O O Dy O O Mo Mo O O O Mo O", "tags": "00010100001101010001111001111001111101100101001000011001000111011110001111212111112121212121211111221211212122221112212222211211122122121222122211111111111111111111111111111", "positions_angstrom": [[9.522, 5.212, 6.691], [1.116, 10.161, 7.901], [8.882, 2.516, 6.684], [1.175, 10.087, 11.93], [2.77, 6.05, 5.858], [8.1, 3.065, 12.717], [8.828, 3.955, 5.907], [6.67, 3.954, 9.257], [2.35, 8.626, 5.976], [1.227, 9.735, 6.312], [10.238, 7.893, 12.611], [0.167, 3.387, 12.044], [7.623, 1.512, 6.417], [2.544, 8.04, 12.692], [9.323, 7.994, 6.63], [3.33, 4.432, 9.433], [2.025, 3.406, 5.596], [4.542, 7.228, 9.141], [2.175, 1.933, 7.647], [2.5, 0.449, 11.508], [8.449, 1.138, 10.877], [0.73, 1.88, 9.766], [2.309, 2.019, 11.83], [5.944, 7.46, 8.323], [6.15, 8.318, 6.943], [3.713, 10.385, 12.391], [9.003, 6.964, 12.015], [10.159, 7.961, 9.7], [2.735, 0.305, 9.878], [8.635, 5.38, 8.058], [1.447, 2.0, 6.189], [6.897, 9.607, 10.72], [6.105, 2.213, 11.162], [6.176, 8.379, 11.521], [9.207, 4.061, 12.032], [1.263, 2.898, 10.959], [1.71, 0.561, 5.468], [4.216, 3.117, 9.694], [5.333, 8.496, 12.893], [3.375, 7.465, 6.427], [9.518, 6.581, 5.848], [7.411, 1.725, 11.979], [7.717, 8.217, 6.523], [4.185, 5.76, 9.764], [3.365, 7.484, 8.052], [2.111, 4.739, 6.572], [1.148, 8.458, 11.954], [8.258, 4.146, 9.034], [6.875, 0.624, 7.583], [3.033, 4.495, 7.868], [9.944, 7.774, 8.137], [7.033, 0.843, 13.236], [9.104, 5.508, 12.737], [5.924, 9.937, 7.035], [8.842, 2.826, 8.282], [9.534, 9.368, 10.198], [4.935, 7.755, 5.971], [0.576, 4.932, 7.07], [10.242, 9.147, 5.942], [1.143, 7.941, 10.38], [8.224, 10.262, 10.048], [5.751, 2.69, 9.665], [5.98, 1.523, 8.575], [9.33, 6.79, 10.435], [3.813, 8.982, 13.223], [8.896, 4.215, 10.475], [7.452, 7.464, 12.027], [1.67, 0.915, 8.799], [10.326, 1.927, 6.312], [8.086, 10.448, 8.428], [1.98, 4.214, 10.311], [8.938, 1.925, 15.913], [4.794, 3.64, 22.17], [7.046, 0.233, 16.348], [1.303, 4.652, 25.995], [1.441, 10.334, 20.614], [8.309, 6.097, 24.465], [3.083, 1.15, 20.393], [8.513, 8.842, 21.604], [10.124, 7.612, 21.799], [1.91, 8.131, 17.427], [3.143, 3.932, 20.338], [6.552, 2.261, 23.989], [10.015, 2.232, 21.912], [1.297, 2.208, 25.932], [6.399, 9.211, 20.339], [3.052, 3.504, 25.571], [1.382, 6.319, 22.273], [6.553, 3.511, 25.575], [1.21, 5.181, 18.427], [4.806, 9.903, 25.991], [3.025, 2.532, 21.829], [10.05, 7.504, 23.974], [3.089, 7.776, 21.878], [8.164, 1.064, 22.273], [5.867, 7.88, 17.789], [8.058, 10.466, 20.345], [4.762, 10.348, 20.793], [6.556, 10.231, 24.178], [8.309, 9.909, 25.989], [6.546, 2.532, 21.846], [3.056, 4.975, 24.179], [8.492, 1.216, 18.581], [6.601, 7.816, 21.862], [10.053, 10.23, 24.168], [3.155, 9.148, 20.321], [3.051, 2.254, 23.983], [0.287, 8.563, 19.841], [4.807, 0.846, 24.469], [10.056, 8.758, 25.557], [1.304, 0.842, 24.456], [10.045, 2.258, 23.978], [4.926, 4.974, 18.482], [3.924, 5.986, 16.128], [8.295, 6.367, 22.296], [8.305, 2.216, 25.941], [4.807, 6.094, 24.468], [3.143, 6.448, 20.341], [3.058, 8.756, 25.561], [6.567, 7.509, 23.983], [3.06, 7.502, 23.979], [3.058, 10.227, 24.171], [4.8, 4.655, 25.999], [6.492, 3.936, 20.36], [1.272, 8.882, 22.091], [1.306, 7.461, 25.927], [4.786, 1.141, 22.355], [4.822, 5.1, 20.707], [8.129, 5.152, 20.504], [8.316, 7.465, 25.94], [6.556, 4.982, 24.186], [4.81, 8.919, 22.24], [8.304, 0.85, 24.463], [1.306, 6.089, 24.461], [1.532, 5.2, 20.473], [4.799, 2.212, 25.945], [8.491, 3.566, 21.783], [4.812, 7.462, 25.938], [8.306, 4.659, 25.996], [10.055, 4.976, 24.175], [4.797, 6.383, 22.343], [6.562, 8.759, 25.567], [10.052, 3.505, 25.567], [1.307, 9.903, 25.982], [7.976, 5.984, 18.383], [3.371, 3.049, 16.965], [9.834, 4.682, 16.384], [7.622, 7.676, 17.704], [1.97, 0.933, 15.489], [5.932, 3.928, 16.013], [10.065, 6.087, 20.412], [3.961, 8.269, 16.706], [8.369, 9.194, 18.515], [1.027, 3.537, 21.568], [1.371, 1.124, 22.338], [9.963, 5.288, 17.942], [3.441, 1.268, 16.23], [9.274, 4.034, 19.06], [3.911, 10.47, 17.355], [6.493, 6.462, 20.432], [4.699, 1.527, 15.034], [7.882, 7.709, 16.048], [6.398, 1.192, 20.337], [6.878, 2.022, 14.943], [10.0, 9.799, 16.604], [4.93, 8.013, 10.505], [8.668, 0.558, 16.969], [0.448, 8.872, 18.016], [3.737, 9.083, 14.817], [10.046, 0.726, 20.574], [9.945, 7.235, 17.67], [4.517, 4.514, 16.872], [1.137, 10.474, 18.504]]}, "notes_on_the_results": {"known_limit": "Where our DFT code holds a lanthanide's 4f shell in the core, it uses pslibrary's PAW files with an added f projector. That projector was set by agreement with VASP, so a repeat in VASP isn't wholly independent. "}, "run_times": ["melt and quench of 2 cells with the learned potential PET-MAD, 64 runs (173 atoms): 3,286 to 8,444 s each on 4 vCPUs (AMD EPYC, Intel Xeon).", "r²SCAN relaxation in our DFT code, 126 runs (173 atoms): 131 to 970 s each on 16 vCPUs (AMD EPYC, Intel Xeon).", "HSE06 single point in our DFT code, 4 runs (173 atoms): 811 to 1,374 s each on 16 vCPUs (AMD EPYC, Intel Xeon)."]}